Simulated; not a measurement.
{"material": "amorphous Al₅₂Si₄₈ oxynitride with 24% N", "family": "silicate glasses and oxynitrides", "design": {"base": "Si", "second": "Al", "second_percent": 52, "third": null, "third_percent": 0, "fourth": null, "fourth_percent": 0, "nitrogen": 24}, "nominal_atomic_percent": {"Al": 20.36, "N": 14.6, "O": 46.24, "Si": 18.8}, "method": "One cell of this glass, which learned potentials quenched from the melt and DFT then relaxed. One cell's values scatter about the glass's. Springs kept the hot anions from pairing. So fast a quench leaves more disorder than a real glass has, and the composition may really crystallise or unmix. VASP then calculated the cells in r²SCAN+rVV10 at one k-point, without spin. A cell counts as relaxed if no force is over 0.15 eV/Å. A learned potential proposes how the ions follow a strain or a field, and directions in which it slides are pinned. That can leave one cell's modulus a fifth too high. The moduli are Voigt's averages, an upper bound. Neighbours are counted within 1.32 times the cation's usual distance to its three nearest anions, and their means are over the cations. The mean bond length averages each kind of bond's median. The formation energy is from the elements' crystals and molecules, whose runs had their own cutoff and k-meshes, with no correction. The electrons' responses are plain r²SCAN's. The spectrum is of independent electrons on a finer mesh, with the empty bands raised by HSE06's shift. Tauc's line is fitted where α is 30,000 to 200,000 per cm, and no gap is given where it ends well below the cells' lowest transitions. The index is at 633 nm, from ε∞ in a finite field, with that spectrum's dispersion.", "check_against_measurements": {"summary": "Against measurements on dense films and bulk glasses of oxides and oxynitrides, this method's mean error, and its root-mean-square error in a change, were: density 1% low and 5% (45 cases); Young's modulus 18% low and 21% (29 cases); index 1% high and 3% (34 cases); dielectric constant κ 3% low and 37% (76 cases); Tauc gap 13% low and 23% (31 cases, and 1 with no value). Over amorphous materials of all sorts, they were 1% high and 2% for 50 bond lengths, and 1% high and 13% for 53 coordination numbers. No formation energy or thermal conductivity was compared.", "properties": {"density": {"bar": "met", "least_change_taken_as_resolved": "12%"}, "Young's modulus": {"bar": "missed, with an error in a change of 21% (23% among films), against a bar of 11% and 64% for predicting no change", "least_change_taken_as_resolved": "26%"}, "refractive index": {"bar": "missed, with an error in a change of 4.1% among films, against a bar of 3.5% and 19% for predicting no change", "least_change_taken_as_resolved": "7%"}, "dielectric constant κ": {"bar": "missed, with an error in a change of 37% (45% among films), against a bar of 15% and 90% for predicting no change", "least_change_taken_as_resolved": "45%"}, "Tauc gap": {"bar": "missed, with an error in a change of 23%, against a bar of 9% and 39% for predicting no change", "least_change_taken_as_resolved": "26%"}, "mean bond length": {"bar": "missed, with an error in a change of 2.7% among films, against a bar of 2% and 22% for predicting no change", "least_change_taken_as_resolved": "4%"}, "mean coordination number": {"bar": "missed, with an error in a change of 13% (15% among films), against a bar of 10% and 69% for predicting no change", "least_change_taken_as_resolved": "17%"}}}, "atoms_in_the_cell": {"Al": 21, "N": 15, "O": 47, "Si": 19}, "density_g_per_cm3": 2.731, "youngs_modulus_gpa": 119.669, "mean_coordination": 4.1, "mean_bond_length_angstrom": 1.746, "formation_energy_ev_per_atom": -2.539, "static_dielectric_constant": 6.824, "refractive_index": 1.679, "tauc_gap_ev": 5.299, "bulk_modulus_gpa": 85.719, "shear_modulus_gpa": 47.213, "electronic_dielectric_constant": 2.771, "hse06_gap_between_levels_at_gamma_ev": 4.353, "failures": [], "structure_from_the_learned_potential": {"cubic_cell_side_angstrom": 10.804, "positions_angstrom": {"Al": [[2.672, 3.604, 5.529], [7.674, 6.083, 3.359], [10.551, 2.915, 8.735], [2.576, 8.145, 1.685], [0.018, 1.736, 0.676], [10.712, 5.001, 4.642], [8.985, 9.972, 5.302], [5.26, 7.864, 7.309], [7.821, 9.398, 0.116], [10.242, 2.581, 5.524], [9.745, 4.953, 7.45], [3.651, 5.559, 0.93], [4.822, 7.939, 3.923], [7.807, 3.072, 7.256], [2.823, 2.27, 8.241], [10.016, 10.207, 9.034], [1.925, 4.932, 8.769], [7.849, 8.609, 7.86], [3.25, 0.631, 0.964], [9.662, 0.541, 3.178], [5.591, 3.06, 9.634]], "N": [[3.231, 2.234, 4.353], [5.491, 4.652, 8.648], [9.624, 0.964, 5.035], [5.461, 5.907, 1.06], [3.008, 7.743, 4.297], [8.949, 8.554, 6.428], [2.44, 9.912, 1.047], [7.225, 2.692, 5.578], [9.645, 3.106, 7.166], [0.566, 8.426, 1.897], [7.9, 4.684, 2.125], [7.286, 10.673, 5.03], [8.226, 1.766, 2.982], [2.953, 4.023, 7.472], [3.934, 2.197, 9.863]], "O": [[10.088, 5.998, 6.055], [8.695, 8.991, 9.361], [5.515, 3.367, 3.493], [6.926, 5.299, 4.74], [7.101, 2.325, 8.794], [0.548, 8.418, 5.225], [8.849, 8.878, 1.364], [9.551, 2.281, 10.104], [9.534, 3.812, 4.136], [4.515, 8.257, 8.82], [6.849, 7.131, 8.116], [8.924, 0.592, 8.358], [2.408, 10.392, 4.718], [0.373, 7.583, 7.679], [4.747, 0.315, 5.774], [10.195, 3.024, 1.697], [0.827, 6.111, 3.832], [6.374, 9.523, 7.388], [4.42, 8.337, 2.201], [7.668, 0.361, 10.701], [5.024, 3.904, 6.045], [2.642, 1.379, 6.76], [0.135, 4.747, 8.737], [2.565, 4.562, 10.487], [1.301, 2.352, 9.066], [4.602, 6.366, 6.727], [5.392, 8.602, 5.452], [7.99, 4.873, 7.776], [7.542, 5.545, 10.259], [2.014, 8.847, 9.365], [0.408, 10.148, 7.806], [10.794, 10.656, 10.584], [3.226, 7.231, 0.183], [0.862, 3.651, 5.4], [1.892, 1.942, 0.757], [6.288, 3.386, 0.357], [3.11, 4.997, 4.561], [3.616, 3.657, 1.654], [2.735, 6.276, 2.235], [6.389, 7.361, 3.059], [2.594, 6.472, 8.613], [2.551, 8.867, 6.789], [9.534, 9.607, 3.628], [0.142, 0.473, 2.017], [6.379, 8.501, 0.42], [4.37, 1.278, 2.08], [9.166, 7.023, 3.338]], "Si": [[0.762, 9.935, 1.128], [2.965, 3.056, 0.201], [6.181, 3.881, 4.895], [6.814, 4.84, 0.812], [2.41, 6.214, 3.827], [6.887, 5.622, 8.786], [10.348, 7.672, 6.281], [8.876, 3.333, 2.598], [4.175, 2.612, 2.972], [3.177, 7.7, 9.442], [3.259, 0.852, 5.351], [5.986, 10.105, 5.875], [7.853, 1.432, 4.639], [1.368, 8.885, 7.906], [9.777, 8.311, 2.549], [8.22, 1.349, 9.589], [5.708, 7.544, 1.492], [2.141, 8.855, 5.204], [4.479, 4.868, 7.271]]}}, "structure_relaxed_by_dft": {"cubic_cell_side_angstrom": 10.784, "positions_angstrom": {"Al": [[2.696, 3.586, 5.517], [7.672, 6.072, 3.381], [10.515, 2.917, 8.732], [2.589, 8.152, 1.672], [0.026, 1.734, 0.675], [10.709, 4.974, 4.633], [8.958, 9.944, 5.28], [5.25, 7.861, 7.304], [7.823, 9.358, 0.122], [10.238, 2.562, 5.527], [9.719, 4.948, 7.441], [3.644, 5.561, 0.93], [4.825, 7.916, 3.927], [7.776, 3.066, 7.248], [2.803, 2.259, 8.23], [10.003, 10.196, 9.026], [1.91, 4.94, 8.758], [7.832, 8.598, 7.85], [3.305, 0.652, 0.829], [9.667, 0.556, 3.184], [5.573, 3.04, 9.637]], "N": [[3.215, 2.217, 4.318], [5.473, 4.634, 8.645], [9.593, 0.955, 5.037], [5.451, 5.886, 1.074], [3.013, 7.719, 4.303], [8.903, 8.517, 6.394], [2.475, 9.919, 1.016], [7.191, 2.677, 5.575], [9.617, 3.101, 7.159], [0.605, 8.429, 1.907], [7.9, 4.69, 2.132], [7.258, 10.645, 4.995], [8.225, 1.764, 2.971], [2.933, 4.019, 7.468], [3.91, 2.16, 9.877]], "O": [[10.069, 5.97, 6.034], [8.698, 8.966, 9.343], [5.506, 3.347, 3.478], [6.896, 5.286, 4.746], [7.066, 2.309, 8.782], [0.54, 8.39, 5.204], [8.865, 8.831, 1.346], [9.512, 2.268, 10.089], [9.526, 3.794, 4.133], [4.492, 8.297, 8.797], [6.822, 7.13, 8.126], [8.885, 0.579, 8.343], [2.383, 10.368, 4.698], [0.353, 7.559, 7.654], [4.721, 0.304, 5.757], [10.182, 3.032, 1.677], [0.827, 6.095, 3.818], [6.369, 9.527, 7.379], [4.419, 8.324, 2.211], [7.627, 0.338, 10.68], [4.969, 3.887, 6.027], [2.633, 1.39, 6.736], [0.129, 4.744, 8.724], [2.566, 4.573, 10.461], [1.285, 2.353, 9.056], [4.602, 6.357, 6.727], [5.385, 8.576, 5.458], [7.967, 4.87, 7.764], [7.532, 5.525, 10.25], [1.974, 8.819, 9.352], [0.395, 10.135, 7.777], [10.78, 10.66, 10.571], [3.246, 7.234, 0.182], [0.878, 3.632, 5.4], [1.875, 1.953, 0.755], [6.283, 3.368, 0.374], [3.112, 4.979, 4.539], [3.598, 3.669, 1.658], [2.731, 6.283, 2.224], [6.386, 7.343, 3.067], [2.605, 6.466, 8.591], [2.541, 8.854, 6.776], [9.531, 9.596, 3.615], [0.166, 0.483, 2.027], [6.378, 8.469, 0.419], [4.375, 1.284, 2.018], [9.161, 7.015, 3.351]], "Si": [[0.802, 9.939, 1.134], [2.939, 3.069, 0.213], [6.151, 3.862, 4.89], [6.806, 4.826, 0.83], [2.41, 6.202, 3.813], [6.865, 5.611, 8.779], [10.308, 7.645, 6.249], [8.866, 3.33, 2.589], [4.167, 2.593, 2.944], [3.168, 7.705, 9.424], [3.238, 0.848, 5.321], [5.972, 10.09, 5.86], [7.832, 1.427, 4.624], [1.349, 8.864, 7.881], [9.788, 8.295, 2.55], [8.183, 1.337, 9.577], [5.7, 7.523, 1.496], [2.132, 8.83, 5.188], [4.458, 4.859, 7.27]]}}, "run_times": ["melt and quench on the learned potential PET-MAD-S 1.6 (with VASP's single points, to correct its pressure), 6 runs (100 to 102 atoms): 5,727 to 10,890 s each on 4 vCPUs (AMD EPYC).", "r²SCAN+rVV10 relaxation in VASP, 6 runs (100 to 102 atoms): 216 to 560 s each on 16 vCPUs (AMD EPYC, Intel Xeon).", "r²SCAN response to a field in VASP, 4 runs (100 to 102 atoms): 607 to 1,729 s each on 16 vCPUs (AMD EPYC, Intel Xeon).", "r²SCAN+rVV10 force constants in VASP, 4 runs (100 to 102 atoms): 378 to 461 s each on 16 vCPUs (AMD EPYC, Intel Xeon).", "r²SCAN+rVV10 elastic constants in VASP, 6 runs (100 to 102 atoms): 604 to 854 s each on 16 vCPUs (AMD EPYC, Intel Xeon).", "HSE06 levels in VASP, 4 runs (100 to 102 atoms): 104 to 137 s each on 16 vCPUs (AMD EPYC, Intel Xeon).", "r²SCAN optical spectrum in VASP, 4 runs (100 to 102 atoms): 315 to 532 s each on 16 vCPUs (AMD EPYC, Intel Xeon)."]}